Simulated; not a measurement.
{"formula": "Ba2CoNpO6", "space_group": "Fm-3m", "property": "band gap", "method": {"name": "HSE06, without phonons or spin–orbit coupling", "program": "dft", "known_error": "We have no test on such magnets, and in our tests on four magnetic dioxides of actinides HSE06 missed the measured gap by 0.3 eV on average."}, "notes": ["The least direct gap is taken within one spin.", "Excitations within a partly filled d shell can absorb light far below this gap.", "Spin–orbit coupling, which is left out, splits a partly filled f shell, and may change this gap markedly.", "The remaining notes are on the crystal's structure and ground state.", "A partly filled 5f shell has several states in r²SCAN, and a calculation can end in one that is up to 0.1 eV per atom above the lowest, with another gap and another ranking of the magnetic orders.", "The ground state's moments on neptunium are the spins alone, without the orbital moments that spin–orbit coupling brings. The real moments on neptunium, and their order, may be quite different, or they may vanish.", "r²SCAN puts the filled 5f levels of neptunium too high and the empty ones too low, so the real gap may be much wider than r²SCAN's, as it was by 1.5 to 2 eV in our tests of three dioxides.", "r²SCAN+U can choose the wrong magnetic order, or give one to a crystal that really has none."], "caution": "Some of these results are doubtful; see the notes after them.", "structure": {"cell": {"a": 8.347}, "sites": [["Ba", "8c", 0.25, 0.25, 0.25], ["Co", "4a", 0, 0, 0], ["Np", "4b", 0.5, 0.5, 0.5], ["O", "24e", 0.2523, 0, 0]], "relaxed_in": "r²SCAN+U (U = 2.3 eV on Co)", "starting_structure": "a calculated one from the Alexandria database"}, "values": {"band_gap_eV": 3.07, "gap_type": "between opposite spins", "valence_top_at": "X", "conduction_bottom_at": "L", "least_direct_gap_eV": 3.33, "least_direct_gap_at": "L", "band_gap_with_spin_orbit_eV": null, "sizes_of_the_largest_moments_within_atomic_spheres_μB": {"Co": 2.6, "Np": 1.17}}, "ground_state": {"method": "r²SCAN+U", "program": "dft", "energy_above_hull_meV_per_atom": 0, "band_gap_eV": 2.28, "band_gap_with_spin_orbit_eV": 1.91, "magnetic_order": "ferromagnetic"}, "notes_on_the_results": {"notes": ["The valence top is in the minority spin, and the conduction bottom in the other.", "HSE06's state is the lower of two that were found with the d or f orbitals filled differently, by 111 meV per atom.", "HSE06 with spin–orbit coupling isn't set up here for magnets. The change that the coupling makes in r²SCAN+U would leave a gap of 2.70 eV, but what it does to this partly filled shell there needn't hold in HSE06."]}, "run_times": {"this_property": ["HSE06 single point with band energies, 2 runs (10 atoms, 4×4×4 k-mesh, bands at 2 k-points, spin-polarised): 80 to 92 s each on 16 vCPUs (Intel Xeon).", "PBEsol+U single point, 2 runs (10 atoms, 16 k-points, spin-polarised): 6 to 10 s each on 4 vCPUs (Intel Xeon).", "PBEsol+U search for the lowest filling of the orbitals (10 atoms, 16 k-points, spin-polarised, light settings): 77 s on 4 vCPUs (Intel Xeon).", "Together these used 52 vCPU-minutes."]}}